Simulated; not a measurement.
{"formula": "RbFeCl4", "space_group": "Pnma", "property": "Bader charges", "method": {"name": "r²SCAN+U+rVV10 (U = 2.5 eV on Fe), with Bader's analysis of the density", "program": "our DFT code", "known_error": "In our tests on over 100 crystals, our DFT code's and VASP's mean charges of an element differed by 0.01 e in the median, and by about 0.3 e at most, in perchlorates, where our DFT code's match a calculation with all the electrons."}, "notes": ["A Bader charge is not an oxidation state: in a salt it's usually smaller, and in an alloy it also counts how the atoms share the space.", "Our own script averages the atoms' charges, and gives any maximum of the density on a bond between two like atoms of a non-metal or metalloid to those atoms.", "The remaining notes are on the crystal's structure and ground state.", "In our tests on five chlorides and bromides, the gap in r²SCAN with a U was up to 1.5 eV too narrow.", "r²SCAN+U+rVV10 can choose the wrong magnetic order, or give one to a crystal that really has none."], "structure": {"cell": {"a": 10.958, "b": 7.025, "c": 9.267}, "sites": [["Rb", "4c", 0.1848, 0.25, 0.1882], ["Fe", "4c", 0.0682, 0.25, 0.6886], ["Cl", "4c", 0.2364, 0.25, 0.5585], ["Cl", "4c", 0.4005, 0.25, 0.9421], ["Cl", "8d", 0.0739, -0.0021, 0.8303]], "relaxed_in": "r²SCAN+U+rVV10 (U = 2.5 eV on Fe)", "starting_structure": "a measured one from the Crystallography Open Database"}, "values": {"mean_charges_e": {"Rb": 0.9, "Fe": 1.61, "Cl": -0.63}, "mean_basin_volumes_Å3": {"Rb": 29.6, "Fe": 11.0, "Cl": 34.4}}, "ground_state": {"method": "r²SCAN+U+rVV10", "program": "our DFT code", "energy_above_hull_meV_per_atom": 0, "magnetic_order": "antiferromagnetic"}, "notes_on_the_results": {"notes": ["The remaining notes are on the crystal's structure and ground state.", "An atom of Fe has a shortest bond of 2.20 Å, against 2.04 in the starting structure."]}, "run_times": {"this_property": ["Our DFT code, r²SCAN+U+rVV10 single point with Bader charges (24 atoms, 60 k-points, spin-polarised): 91 s on 16 vCPUs (AMD EPYC)."]}}